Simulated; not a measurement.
{"formula": "Y3Mn2Sb3O14", "space_group": "R-3m", "property": "relaxed structure and formation energy", "method": {"name": "r²SCAN+U (U = 1.7 eV on Mn)", "program": "dft", "known_error": "On oxides and halides with a U in our tests, it missed measured formation enthalpies by 0.03 eV per atom and volumes by 1% on average. Its competing phases and elements may have used any of our builds. Put on one zero, their energies agreed within 0.13 meV per atom in nine of ten, but about one magnetic run in fifty ended in another state."}, "notes": ["A learned potential took the relaxation's first steps, and DFT finished it. No distortion of lower symmetry was looked for, except any that an order of spins or orbitals brings, so the crystal may be unstable against one.", "The values with spin–orbit coupling rest on a further run, with no atom moved and the spins started along c. All the others leave it out.", "The hull is built from a list of measured and predicted phases of these elements, in the same method. Most of those were relaxed by a learned potential and then loosely by DFT, which in a few left the potential's cell as it was.", "The energies of the metals with a U, and of O₂, F₂ and Cl₂, each have a shift that is fitted to measured formation enthalpies.", "A label such as Mn1 counts that element's sites, in the structure's order.", "Our list of phases has no other structure of this formula, so none was compared.", "The relaxed crystal is itself among the listed phases, one from the Materials Project.", "In our tests on oxides of divalent Mn or Ni, the gap in r²SCAN with a U was mostly too narrow, by up to 1.8 eV.", "r²SCAN+U can choose the wrong magnetic order, or give one to a crystal that really has none."], "caution": "Some of these results are doubtful; see the notes after them.", "structure": {"cell": {"a": 7.39, "c": 17.309}, "sites": [["Y", "9d", 0.5, 0, 0.5], ["Mn", "3a", 0, 0, 0], ["Mn", "3b", 0, 0, 0.5], ["Sb", "9e", 0.5, 0, 0], ["O", "6c", 0, 0, 0.1185], ["O", "18h", 0.1343, 0.8657, 0.6863], ["O", "18h", 0.1521, 0.8479, 0.4449]], "relaxed_in": "r²SCAN+U (U = 1.7 eV on Mn)", "before_relaxation": {"source": "a calculated one from the Materials Project", "space_group": "R-3m", "cell": {"a": 7.475, "c": 17.496}, "sites": [["Y", "9d", 0.5, 0, 0.5], ["Mn", "3a", 0, 0, 0], ["Mn", "3b", 0, 0, 0.5], ["Sb", "9e", 0.5, 0, 0], ["O", "6c", 0, 0, 0.1191], ["O", "18h", 0.1352, 0.8648, 0.687], ["O", "18h", 0.1519, 0.8481, 0.4451]]}}, "values": {"formation_energy_eV_per_atom": -2.62, "energy_above_hull_meV_per_atom": 0, "band_gap_eV": 1.62, "gap_is_direct": true, "least_direct_gap_eV": 1.62, "density_g_per_cm3": 5.88, "volume_Å3_per_atom": 12.4, "magnetic_order": "ferrimagnetic", "kind_of_order_is_decided_in_this_method": false, "net_moment_μB_per_formula_unit": 0.0, "formation_energy_with_spin_orbit_eV_per_atom": -2.614, "band_gap_with_spin_orbit_eV": 1.61, "dimensions_of_bonding": 3, "is_polar": false, "nearest_neighbours_Å": {"Sb–O": 1.94, "Mn–O": 2.05, "Y–O": 2.29}, "neighbours": {"Y": "8 O (2 at 2.29, 4 at 2.43 and 2 at 2.58 Å) [distorted YO₈ cube]", "Mn1": "8 O (2 at 2.05 and 6 at 2.57 Å, the nearest two 180° apart)", "Mn2": "6 O at 2.17 Å [MnO₆ octahedron, angles 78 to 102°]", "Sb": "6 O (2 at 1.94 and 4 at 1.99 Å) [SbO₆ octahedron, angles 83 to 97°]", "O1": "1 Mn at 2.05 Å and 3 Y at 2.29 Å", "O2": "2 Sb at 1.99 Å (137° apart), 1 Mn at 2.57 Å and 1 Y at 2.58 Å", "O3": "1 Sb at 1.94 Å, 1 Mn at 2.17 Å (Sb–O–Mn 122°) and 2 Y at 2.43 Å"}, "shortest_distances_of_other_pairs_Å": {"Y–Mn": 3.59, "Y–Sb": 3.59, "Mn–Sb": 3.59, "Y–Y": 3.69, "Sb–Sb": 3.69}, "lowest_mixture_of_other_formulas": [{"formula": "YSbO4", "space_group": "P-1", "share_of_atoms": 0.6, "formation_energy_eV_per_atom": -2.728, "structure_is_from": "the Materials Project"}, {"formula": "Mn3O4", "space_group": "I4_1/amd", "share_of_atoms": 0.212, "formation_energy_eV_per_atom": -2.061}, {"formula": "Y3Sb5O12", "space_group": "I-43m", "share_of_atoms": 0.121, "formation_energy_eV_per_atom": -2.503, "structure_is_from": "the Materials Project"}, {"formula": "Y3SbO7", "space_group": "Cmcm", "share_of_atoms": 0.067, "formation_energy_eV_per_atom": -3.341, "structure_is_from": "the Materials Project"}], "energy_above_that_mixture_meV_per_atom": -20}, "notes_on_the_results": {"notes": ["Through its 8 O, Y shares edges with 4 Y, 4 Mn and 4 Sb. Through its 8 O, Mn1 shares edges with 6 Y and 6 Sb. Through its 6 O, Mn2 shares edges with 6 Y, and corners with 6 Sb. Through its 6 O, Sb shares edges with 4 Y and 2 Mn, and corners with 2 Mn and 4 Sb (Sb–O–Sb 137°).", "The formation energy is relative to hcp Y (ferromagnetic in r²SCAN, unlike the real metal; the moments lower that metal by about 40 meV per Y atom), Mn's fitted energy, rhombohedral Sb and O₂'s fitted energy.", "The magnetic order is undecided, since the lowest states are too close to rank with confidence.", "Occupations of the d shells' natural orbitals, out of 1 for each spin, with U = 1.7 eV on Mn: Mn1, majority 1.00 × 4, 0.97 and minority 0.10, 0.04 × 2, 0.03 × 2; Mn2, majority 1.00 × 2, 0.99 × 3 and minority 0.09 × 2, 0.03 × 2, 0.02.", "The band gap is direct, at Γ. Both edges of the gap belong to the spin of the negative moments."]}, "run_times": {"relaxation_and_ground_state": ["The learned potential PET-OMat, first guess at the structure, which DFT may not use (22 atoms): 8 s on 4 vCPUs (AMD EPYC).", "r²SCAN+U single point, 5 runs (spin-polarised): from 9 s (22 atoms, 3×3×3 k-mesh, light settings) to 29 s (44 atoms, 16 k-points, light settings) on 4 vCPUs (AMD EPYC), summing to 76 s.", "r²SCAN+U single point, 8 runs (spin-polarised): from 12 s (22 atoms, 175 k-points) to 51 s (44 atoms, 108 k-points) on 16 vCPUs, summing to 3.0 min.", "r²SCAN+U relaxation (22 atoms, 50 k-points, spin-polarised, 6 steps): 15 s on 16 vCPUs (AMD EPYC).", "r²SCAN+U single point with band energies, 2 runs (22 atoms, 6×6×6 k-mesh, spin-polarised): 14 s (bands at 4 k-points) and 22 s (bands at 33 k-points) on 16 vCPUs (AMD EPYC).", "r²SCAN+U single point with band energies (22 atoms, 3×3×3 k-mesh, bands at 11 k-points, spin-polarised): 18 s on 4 vCPUs (AMD EPYC).", "r²SCAN+U+SOC single point with band energies (22 atoms, 3×3×3 k-mesh, bands at 11 k-points): 17 s on 16 vCPUs (AMD EPYC).", "Together these used 73 vCPU-minutes."]}}